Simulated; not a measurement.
{"formula": "C12H18MnO14S2", "space_group": "P-1", "property": "Bader charges", "method": {"name": "r²SCAN+U+rVV10 (U = 1.7 eV on Mn), with Bader's analysis of the density", "program": "our DFT code", "known_error": "In our tests on over 100 crystals, our DFT code's and VASP's mean charges of an element differed by 0.01 e in the median, and by about 0.3 e at most, in perchlorates, where our DFT code's match a calculation with all the electrons."}, "notes": ["Sites are numbered by element in the order of the structure's list, and are given only where an element's atoms differ by 0.05 e or more.", "A Bader charge is not an oxidation state: in a salt it's usually smaller, and in an alloy it also counts how the atoms share the space.", "Our own script averages the atoms' charges, and gives any maximum of the density on a bond between two like atoms of a non-metal or metalloid to those atoms.", "The remaining notes are on the crystal's structure and ground state.", "In our tests on oxides of divalent Mn or Ni, the gap in r²SCAN with a U was mostly too narrow, by up to 1.8 eV.", "r²SCAN+U+rVV10 can choose the wrong magnetic order, or give one to a crystal that really has none."], "caution": "The crystal's structure or ground state is in some doubt; see the notes after the results.", "structure": {"cell": {"a": 6.432, "b": 8.048, "c": 9.721, "alpha": 65.9, "beta": 86.64, "gamma": 79.98}, "sites": [["Mn", "1a", 0, 0, 0], ["H", "2i", -0.0042, 0.4672, 0.7415], ["H", "2i", 0.0759, 0.0703, 0.2548], ["H", "2i", 0.1243, 0.0321, 0.7074], ["H", "2i", 0.2422, 0.55, 0.9009], ["H", "2i", 0.3315, 0.1746, 0.0144], ["H", "2i", 0.3053, 0.74, 0.1816], ["H", "2i", 0.2906, 0.1583, 0.4319], ["H", "2i", 0.3227, 0.7155, 0.031], ["H", "2i", 0.3595, 0.1476, 0.8612], ["C", "2i", 0.1257, 0.5429, 0.6997], ["C", "2i", 0.2558, 0.5872, 0.7811], ["C", "2i", 0.3997, 0.7119, 0.5418], ["C", "2i", 0.4133, 0.6847, 0.6925], ["C", "2i", 0.4383, 0.2509, 0.2371], ["C", "2i", 0.4715, 0.2027, 0.5912], ["O", "2i", 0.0248, 0.9754, 0.786], ["O", "2i", 0.2216, 0.7262, 0.1072], ["O", "2i", 0.269, 0.1283, 0.9502], ["O", "2i", 0.2837, 0.1731, 0.3159], ["O", "2i", 0.3116, 0.1374, 0.5741], ["O", "2i", 0.4614, 0.2712, 0.1044], ["O", "2i", 0.4774, 0.8012, 0.2855], ["S", "2i", 0.1917, 0.6207, 0.5147]], "relaxed_in": "r²SCAN+U+rVV10 (U = 1.7 eV on Mn)", "starting_structure": "a measured one from the Crystallography Open Database"}, "values": {"mean_charges_e": {"Mn": 1.62, "H": 0.53, "C": 0.49, "O": -1.27, "S": 0.34}, "charges_of_unlike_sites_e": {"H1": 0.17, "H2": 0.63, "H3": 0.65, "H4": 0.11, "H5": 0.64, "H6": 0.63, "H7": 0.66, "H8": 0.63, "H9": 0.65, "C1": -0.27, "C2": 0.03, "C3": -0.24, "C4": 0.01, "C5": 1.69, "C6": 1.75, "O1": -1.28, "O2": -1.26, "O3": -1.31, "O4": -1.25, "O5": -1.26, "O6": -1.26, "O7": -1.27}, "mean_basin_volumes_Å3": {"Mn": 10.1, "H": 2.6, "C": 8.8, "O": 16.7, "S": 23.3}}, "ground_state": {"method": "r²SCAN+U+rVV10", "program": "our DFT code", "energy_above_hull_meV_per_atom": 106, "magnetic_order": "ferromagnetic", "kind_of_order_is_decided_in_this_method": false}, "notes_on_the_results": {"notes": ["The basins leave out 2% of the cell, where the density is under 0.001 electrons per bohr³.", "The remaining notes are on the crystal's structure and ground state.", "Its volume ends 8% smaller than in the measured structure from which it began. The calculation leaves out thermal and zero-point expansion.", "The magnetic order is undecided, since the lowest states are too close to rank with confidence."]}, "run_times": {"this_property": ["Our DFT code, r²SCAN+U+rVV10 single point with Bader charges (47 atoms, 96 k-points, spin-polarised): 98 s on 16 vCPUs (AMD EPYC)."]}}